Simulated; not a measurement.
{"formula": "La7Ta3W4O30", "space_group": "P-1", "property": "spin–orbit splittings at the band edges", "method": {"name": "r²SCAN with spin–orbit coupling", "program": "dft", "known_error": "In our tests on 11 semiconductors with no atom heavier than tellurium, r²SCAN's split-off energies were typically 5% under the measured ones (in Carrier and Wei, arXiv:cond-mat/0403409), while its gaps are usually too narrow, and its spin splittings have had only one test against measurement (Sakano et al., arXiv:1205.3005)."}, "notes": ["The bands, and so the gap, were made self-consistent with spin–orbit coupling, with no atom moved.", "The crystal has an inversion, which with time reversal keeps every level twofold, so no band's spins are split.", "Coordinates of k are in the reciprocal axes of the conventional cell.", "The remaining notes are on the crystal's structure and ground state.", "In a wide-gap oxide of Ti, V, Nb, Ta, Mo or W, the gap in r²SCAN is typically 0 to 15% below the measured edge of absorption, by our tests."], "structure": {"cell": {"a": 6.871, "b": 10.127, "c": 10.136, "alpha": 114.91, "beta": 103.21, "gamma": 102.78}, "sites": [["La", "1a", 0, 0, 0], ["La", "2i", 0.1239, 0.5688, 0.7671], ["La", "2i", 0.3593, 0.2355, 0.8089], ["La", "2i", 0.4526, 0.8157, 0.5708], ["Ta", "1d", 0.5, 0, 0], ["Ta", "2i", 0.1491, 0.7867, 0.1714], ["W", "2i", 0.0213, 0.1692, 0.3798], ["W", "2i", 0.3599, 0.3824, 0.2127], ["O", "2i", 0.0107, 0.9487, 0.2254], ["O", "2i", 0.0288, 0.6539, 0.5234], ["O", "2i", 0.0541, 0.3345, 0.79], ["O", "2i", 0.0734, 0.283, 0.0591], ["O", "2i", 0.2078, 0.9527, 0.6093], ["O", "2i", 0.2165, 0.8623, 0.8266], ["O", "2i", 0.2125, 0.2258, 0.2818], ["O", "2i", 0.2476, 0.2021, 0.5365], ["O", "2i", 0.2626, 0.655, 0.0419], ["O", "2i", 0.2896, 0.537, 0.3388], ["O", "2i", 0.3626, 0.9668, 0.1418], ["O", "2i", 0.3886, 0.8641, 0.3499], ["O", "2i", 0.3936, 0.1767, 0.0374], ["O", "2i", 0.4027, 0.6152, 0.6593], ["O", "2i", 0.4937, 0.5176, 0.864]], "relaxed_in": "r²SCAN", "starting_structure": "a calculated one from the Materials Project"}, "values": {"r²SCAN_gap_without_the_coupling_eV": 3.85, "r²SCAN_gap_with_the_coupling_eV": 3.78, "valence_top_at": "zone-boundary point k = (0, 0.5, 0)", "conduction_bottom_at": "near k = (0.04, −0.17, 0.25)", "valence_spin_splitting_meV": 0, "valence_spin_splitting_coefficient_α_eV_Å": 0, "conduction_spin_splitting_meV": 0, "conduction_spin_splitting_coefficient_α_eV_Å": 0}, "ground_state": {"method": "r²SCAN", "program": "dft", "energy_above_hull_meV_per_atom": 0, "magnetic_order": "none"}, "notes_on_the_results": {"notes": ["Without the coupling, neither edge is a threefold level that lies clear of the other bands, so no split-off energy is given."]}, "run_times": {"this_property": ["r²SCAN+SOC single point with band energies (44 atoms, 36 k-points, with a search for the band edges over many further k-points): 73 s on 16 vCPUs (AMD EPYC)."]}}